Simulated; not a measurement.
{"formula": "Mg2Ge", "space_group": "Fm-3m", "property": "the electronic and static permittivities, Born charges and optical vibrations at Γ", "method": {"name": "the dielectric response, starting from the crystal as relaxed in r²SCAN+rVV10", "program": "our DFT code", "run_in": "r²SCAN+rVV10", "as_run": ["Our DFT code calculated the response to a field by perturbation theory in r²SCAN, and the vibrations at Γ from displacements in r²SCAN+rVV10, for the relaxed crystal."], "by_quantity": ["birefringence: r²SCAN, of the electrons alone, at long wavelengths; in size", "electronic permittivity: r²SCAN", "refractive index: r²SCAN, of the electrons alone, at long wavelengths"], "in_general": "Perturbation theory gives the electronic permittivity and, except in most magnets, the Born charges. Where it can't take the ground state's functional, another stands in. Harmonic vibrations give the ions' part. Against measurements, r²SCAN's electronic permittivity was typically 5% off (HSE06's 2%), at worst 31% high or 66% low, and the top frequency 3%. Across 120 crystals, r²SCAN's static permittivity was typically 4% off below 20, and 21% above. Our DFT code gives the electrons' response and force constants. A repeat uses VASP. Our own scripts take slopes where runs give only forces or Berry phases, impose symmetry and sum rules, find the modes, and apply Gonze and Lee's formulas."}, "notes": ["Our DFT code calculated the response to a field by perturbation theory in r²SCAN, and the vibrations at Γ from displacements in r²SCAN+rVV10, for the relaxed crystal."], "structure": {"cell": {"a": 6.352}, "sites": [["Mg", "8c", 0.25, 0.25, 0.25], ["Ge", "4a", 0, 0, 0]], "relaxed_in": "r²SCAN+rVV10", "starting_structure": "a measured one from the Crystallography Open Database"}, "values": {"electronic_permittivity": "12.93 (in r²SCAN)", "static_permittivity": 19.3, "refractive_index": "3.596 (in r²SCAN)", "birefringence": "0 (in r²SCAN)", "lowest_optical_vibration_at_Γ_in_cm⁻¹": 223, "highest_vibration_at_Γ_without_the_longitudinal_shift_in_cm⁻¹": 265, "highest_vibration_at_Γ_with_the_longitudinal_shift_in_cm⁻¹": 272}, "notes_on_the_results": {"notes": ["Electronic permittivity ε∞, with the ions held: 12.93. Well below the gap and above the vibrations, the mean gives a refractive index of 3.596.", "Born charges in e, as means over directions: Mg +1.74, Ge −3.47.", "Static permittivity, with the ions free and the cell held: 19.3. The ions' part comes from the vibration at 223 cm⁻¹, whose kinetic energy is 60% Mg and 40% Ge.", "Optical vibrations at Γ, without the longitudinal shift, in cm⁻¹: 223* (×3), 265 (×3). Those marked * are infrared-active. The lowest one's kinetic energy is 60% Mg and 40% Ge, and the highest one's 100% Mg. With the field that a long polar wave brings, the highest frequency in any direction is 272 cm⁻¹, and that vibration's kinetic energy is 60% Mg and 40% Ge."]}, "run_times": {"this_calculation": ["Our DFT code, r²SCAN+rVV10 finite-difference Γ-point phonons with their ground state (3 atoms, 6×6×6 k-mesh): 14 s on 4 vCPUs (Intel Xeon).", "Our DFT code, r²SCAN DFPT permittivity and Born charges with their ground state (3 atoms, 6×6×6 k-mesh, 8×8×8 k-mesh for the field's response in a reduced basis): 40 s on 4 vCPUs (Intel Xeon).", "Together these used 3.6 vCPU-minutes."]}}